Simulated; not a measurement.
{"formula": "FeWO4Cl", "space_group": "P4/nmm", "property": "dielectric response", "method": {"name": "r²SCAN+U+rVV10 (U = 2.5 eV on Fe and 3 eV on W) finite displacements for the vibrations and the Born charges, by forces and Berry phases, and HSE06 perturbation theory for the electronic permittivity, at 0 K, in its magnetic order and averaged over that order's domains", "program": "dft", "known_error": "In our tests of this method on magnetic insulators in which HSE06 gave a value, most of them with a U, the electronic permittivity was typically 5% from the measured one (12 crystals, whose mean errors reached 10%), and the static one typically 7% (15, many measured at room temperature, whose mean errors reached 21%)."}, "notes": ["Perturbation theory here doesn't take r²SCAN with spin, so the electronic permittivity is HSE06's, on the same structure.", "The indices and the reflectance, at normal incidence, hold well below the gap and above the vibrations, and the polarisability is by Clausius and Mossotti's relation. A single permittivity is a mean over directions, and the single index and the reflectance follow from the mean electronic permittivity. The principal indices are listed lowest first, and the birefringence is their spread.", "Tensors have x along a and y in the plane of a and b, and a Born tensor is that of the atom at its site's listed position, with a row for each direction of the field.", "The listed frequencies are harmonic, at Γ and transverse, with each degenerate set given once, and a negative one is imaginary. Stability away from Γ wasn't calculated.", "The values leave out spin–orbit coupling.", "The remaining notes are on the crystal's structure and ground state.", "In our tests on oxides, the gap in r²SCAN with a U missed measured ones by 0.5 eV on average, and was about as often too wide as too narrow.", "r²SCAN+U+rVV10 can choose the wrong magnetic order, or give one to a crystal that really has none."], "caution": "Some of these results are doubtful; see the notes after them.", "values": {"static_permittivity": 10.2, "electronic_permittivity": 3.89, "ionic_permittivity": 6.26, "refractive_index": 1.97, "principal_refractive_indices": [1.967, 1.975, 1.975], "birefringence": 0.008, "reflectance_below_the_gap": 0.107, "electronic_polarisability_Å3_per_formula_unit": 13.4, "static_permittivity_tensor": [[10.4, 0, 0], [0, 10.4, 0], [0, 0, 9.65]], "electronic_permittivity_tensor": [[3.9, 0, 0], [0, 3.9, 0], [0, 0, 3.87]], "born_charges_e": [{"site": "Fe", "mean": 4.72, "tensor": [[4.97, 0, 0], [0, 4.97, 0], [0, 0, 4.21]]}, {"site": "W", "mean": 4.9, "tensor": [[5.48, 0, 0], [0, 5.48, 0], [0, 0, 3.75]]}, {"site": "O", "mean": -2.09, "tensor": [[-0.87, 0, 0], [0, -4.03, 1.57], [0, 0.83, -1.36]]}, {"site": "Cl", "mean": -1.28, "tensor": [[-0.66, 0, 0], [0, -0.66, 0], [0, 0, -2.53]]}], "infrared_active_frequencies_cm-1": [97, 159, 174, 278, 280, 331, 399, 827, 960], "permittivity_that_each_adds": [0.67, 0.94, 1.1, 0.88, 0.37, 1.22, 0.02, 0.98, 0.09], "other_optical_frequencies_cm-1": [-25, 66, 83, 97, 125, 137, 251, 266, 276, 287, 319, 340, 346, 367, 389, 780, 825, 999, 1026], "highest_polar_longitudinal_frequency_cm-1": 994}, "structure": {"origin_choice": 2, "cell": {"a": 6.731, "c": 5.054}, "sites": [["Fe", "2c", 0.25, 0.25, 0.2647], ["W", "2a", 0.75, 0.25, 0], ["O", "8i", 0.25, 0.5374, 0.2076], ["Cl", "2c", 0.25, 0.25, 0.7144]], "relaxed_in": "r²SCAN+U+rVV10 (U = 2.5 eV on Fe and 3 eV on W)", "starting_structure": "a calculated one from the Materials Project"}, "ground_state": {"method": "r²SCAN+U+rVV10", "program": "dft", "energy_above_hull_meV_per_atom": 53, "magnetic_order": "antiferromagnetic"}, "notes_on_the_results": {"notes": ["Of the 6.26 that the ions add to the mean permittivity, 1.22 comes from the vibration at 331 cm⁻¹ (kinetic energy 51% Fe and 43% O), 1.10 from that at 174 cm⁻¹ (61% O and 32% Fe) and 0.98 from that at 827 cm⁻¹ (90% O and 10% W).", "The lowest optical vibration's kinetic energy is 100% O, and the highest one's 100% O.", "The lowest frequency is too near zero to tell whether the crystal would distort, since for such a vibration a real one under 32 cm⁻¹ can't be told from an imaginary one.", "The structure's symmetry forbids piezoelectricity.", "For comparison, the crystal was relaxed again and calculated wholly in PBEsol, with a U of 3.5 eV on Fe and 6.2 eV on W, without dispersion forces. Its volume there is 4.5% larger. Its gap on the k-mesh is then 2.21 eV. That gives a mean electronic permittivity of 4.38 and a static one of 9.97, with the lowest vibration at 26 cm⁻¹. That relaxation, and any run in PBEsol with phonons or Berry phases, count in this record's times, but not in its values.", "The remaining notes are on the crystal's structure and ground state.", "The crystal's strongest bonds, judged by their lengths, formed layers before its relaxation, and now form a three-dimensional network."]}, "run_times": {"this_property": ["r²SCAN+U+rVV10 finite-difference Γ-point phonons with their ground state (28 atoms, 32 k-points, spin-polarised): 8.0 min on 16 vCPUs (Intel Xeon).", "r²SCAN+U+rVV10 single point with Berry-phase polarisation, 15 runs (28 atoms, 4×4×4 k-mesh, spin-polarised): 28 to 99 s each on 16 vCPUs, summing to 15 min.", "HSE06 single point (28 atoms, 16 k-points, spin-polarised): 90 s on 16 vCPUs (Intel Xeon).", "HSE06 DFPT permittivity and Born charges with their ground state (28 atoms, 16 k-points, further k-points of its own for the field's response, spin-polarised): 13 min on 32 vCPUs (Intel Xeon).", "PBEsol+U single point (28 atoms, 3×3×3 k-mesh, spin-polarised): 17 s on 4 vCPUs (AMD EPYC).", "PBEsol+U relaxation, 3 runs (28 atoms, spin-polarised): from 9 s (3×3×3 k-mesh, 4 steps) to 20 s (3×3×3 k-mesh, 7 steps) on 16 vCPUs (AMD EPYC), summing to 48 s.", "PBEsol+U single point with band energies, 2 runs (28 atoms, 96 k-points, spin-polarised): 12 s (bands at 12 k-points) and 30 s (bands at 45 k-points) on 16 vCPUs (AMD EPYC).", "PBEsol+U DFPT Γ-point phonons, permittivity and Born charges with their ground state (28 atoms, 32 k-points, further k-points of its own for the field's response, spin-polarised): 5.4 min on 16 vCPUs (Intel Xeon).", "Together these used 15 vCPU-hours."]}}